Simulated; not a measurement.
{"step": "SiI2CH2CHCH2* → SiICH2CHCH2* + I*", "face": "NiSi(111)", "about": "Part of a network of reactions for the thermal atomic layer deposition of NiSi on itself. The slab was cut from the crystal at rev-vdW-DF2's lattice (a = 5.156, b = 3.364, c = 5.600 Å), and is 8.2 Å thick, with its lowest 57% of atoms held and Ni and Si outermost. In rev-vdW-DF2 it had the lowest surface energy, by only 1 to 3%, of 39 endings of 9 low-index faces that aren't polar, each in its smallest cell, at chemical potentials midway between those of the film's equilibria with its two neighbouring solids. In rev-vdW-DF2's tests of this slab with Cl, CO and an adatom, a finer k-mesh than the energies' moved an energy of adsorption by up to 0.01 eV (0.8%), a wider cell (where the site was the same) by 0.009 eV (0.7%), and more held layers by 0.03 eV (2.3%), where the percentages are of those energies' mean size.", "method": "Plane-wave PAW DFT in our DFT code. rev-vdW-DF2 made the structures and vibrations, from starts that learned potentials proposed, and r²SCAN+rVV10, optB88-vdW and RPBE are single points on those structures. optB88-vdW is close kin to rev-vdW-DF2, so their agreement shows little, and RPBE has no dispersion, so it binds large fragments too weakly. A star marks what is adsorbed. Each fragment is alone in its cell on a clean face, where a film that grows is crowded and rough. Energies are electronic, with no zero-point energy unless they say so. The slab is Ni42Si48, with its lowest 51 atoms held, in a cell of 1.16 nm² by 25 Å, with a dipole correction. Its k-mesh is 2×2 shifted for structures and 3×3 shifted for energies, which are extrapolated from a Gaussian smearing of 0.2 eV. Each energy had a search for lower electronic states. rev-vdW-DF2's also tested for a magnet, and the other methods have spin only where it found one. Wavenumbers are with the slab held still, so by the reduced mass the stretch of a bond to one of its atoms is too low, by up to about half where that atom is much the lighter. Reactants and products are each at their lowest found, and apart, from runs that aren't among those timed here. Atoms count as bonded within 1.22 times the sum of their covalent radii plus 0.1 Å, and hollows of different stacking aren't told apart.", "search": "The learned potential PET-MAD began 18 scans and 40 guesses with the bonds half made, and refined the lowest, which it also tried at 24 other places. Another learned potential climbed from 32 copies of the lowest tops. DFT tried 2 of the lowest paths, and a lower one may exist. Moves between sites and conformers are taken to be faster than the step. One calculator jumped between all these structures, which is the likely cause of any warning on its trajectory's energy.", "known_errors": ["Against 15 barriers of small molecules on Ru, Rh, Ir and NiAl, derived from measurements (three are those of functionals that match molecular beams, one of them RPBE), the mean absolute error was 0.41 eV (46% of the mean size) in rev-vdW-DF2, 0.50 (55%) in r²SCAN+rVV10, 0.35 (39%) in optB88-vdW and 0.16 (18%) in RPBE. On average rev-vdW-DF2 put the 7 from the gas 0.56 eV (77%) too low, the 5 splittings on the surface 0.29 eV (31%) too low and the 3 recombinations 0.28 eV (22%) too high. In rev-vdW-DF2, 29 differences between them of over 0.2 eV (0.87 on average) were 58% off, and 86% had the right sign. So rev-vdW-DF2 missed our pass mark (0.2 eV and 25%, with differences under 50% off and 85% right in sign). RPBE met it. Trends between faces are barely tested. No measured case had a halogen, a precursor or a large ligand, or was on Mo or a silicide.", "A random 162 steps were searched again on PET-MAD alone, about three times as hard and from another seed. In rev-vdW-DF2 its top was over 0.1 eV lower (about 14% of a typical barrier) in 24, and that much higher in 11. Only 10 of the lower ones were converged saddles that lead to the products, and those were at most 0.5 eV lower.", "As a test of the program alone, VASP made r²SCAN+rVV10 single points on the same structures for 1099 steps of smaller fragments without spin. Its barriers differed from our DFT code's by a mean 0.004 eV (0.6% of their mean size), and by at most 0.03."], "outcome": "The top is a saddle that was converged on DFT's forces, with a negative curvature along its mode. DFT relaxations from its two sides gave the structures before and after it. Those could stop at 0.05 eV/Å, so either may be a shelf and no true minimum.", "top_above_the_reactants_eV": {"rev-vdW-DF2": 0.1, "r²SCAN+rVV10": 0.12, "optB88-vdW": 0.1, "RPBE": 0.11, "range": "0.02 eV, 19% of their mean size (0.02 eV without RPBE)"}, "reaction_energy_eV": {"rev-vdW-DF2": -0.59, "r²SCAN+rVV10": -0.66, "optB88-vdW": -0.55, "RPBE": -0.63, "range": "0.11 eV, 18% of their mean size (0.11 eV without RPBE)", "signs": "agree"}, "rates": {"about": "By transition-state theory, at kT/h over the highest in free energy of the top and the two sides, with no tunnelling, diffusion or count of equivalent paths. Where two fragments meet, a constant is per site, and is to be multiplied by both coverages. The adsorbate's atoms vibrate harmonically on a rigid slab, with imaginary modes and those under 50 cm⁻¹ raised to that, which understates the entropy of what is loosely bound.", "°C": [200, 300, 400], "forward": {"rev-vdW-DF2_zero_point_change_to_the_top_eV": -0.02, "rev-vdW-DF2_prefactor_over_the_top_at_300_°C_per_s": "5.0e+12", "log10_rate_constant_per_s": {"rev-vdW-DF2": [11.8, 12.0, 12.1], "r²SCAN+rVV10": [11.6, 11.8, 11.9], "optB88-vdW": [11.7, 11.9, 12.1], "RPBE": [11.7, 11.9, 12.0], "range": [0.2, 0.2, 0.2], "range_without_RPBE": [0.2, 0.2, 0.2]}}, "backward": {"rev-vdW-DF2_zero_point_change_to_the_top_eV": -0.02, "rev-vdW-DF2_prefactor_over_the_top_at_300_°C_per_s": "5.5e+12", "log10_rate_constant_per_s": {"rev-vdW-DF2": [5.6, 6.9, 7.8], "r²SCAN+rVV10": [4.6, 6.0, 7.0], "optB88-vdW": [5.9, 7.1, 8.0], "RPBE": [5.0, 6.4, 7.4], "range": [1.3, 1.1, 1.0], "range_without_RPBE": [1.3, 1.1, 1.0]}}}, "in_rev-vdW-DF2": {"apart": {"SiI2CH2CHCH2*": "C to 1 Si (×2); Si to 1 Ni; I to 1 Si", "SiICH2CHCH2*": "C to 1 Si (×2); Si to 1 Ni and 3 Si", "I*": "I to 1 Si"}, "along_the_path": {"before": {"eV_against_the_top_on_the_structures_mesh": -0.1, "parting_Si9–I11_Å": 2.68, "bonded": "C to 1 Si (×2); Si to 1 Ni; I to 1 Si"}, "top": {"eV_against_the_top_on_the_structures_mesh": 0.0, "parting_Si9–I11_Å": 3.15, "bonded": "C to 1 Si (×2); Si to 1 Ni and 2 Si; I to 1 Si"}, "after": {"eV_against_the_top_on_the_structures_mesh": -0.5, "parting_Si9–I11_Å": 4.37, "bonded": "C to 1 Si (×2); Si to 2 Ni and 2 Si; I to 1 Si"}}, "at_the_top": {"bonds_to_the_slab_Å": {"C1–Si(s)": [1.92], "C4–Si(s)": [2.0], "Si9–Ni(s)": [2.17], "Si9–Si(s)": [2.89, 2.92], "I11–Si(s)": [2.6]}, "own_bonds_Å": {"C1–C4": 1.54, "C4–C6": 1.54, "C6–Si9": 1.91, "Si9–I10": 2.5}, "bader_charge_e": -1.22, "bader_charges_e": {"C1": -0.63, "C4": -0.53, "C6": -0.66, "Si9": 1.36, "I10": -0.46, "I11": -0.42}, "work_function_eV": {"clean": 4.92, "with_it": 4.47}, "d_band_centre_of_the_bonded_atoms_when_clean_eV": -2.02, "largest_move_of_a_slab_atom_Å": 0.41, "wavenumbers_cm-1": "81i 22 35 39 51 96 115 130 151 218 341 349 394 439 572 664 698 724 888 994 1010 1023 1082 1139 1182 1249 1369 1383 2908 2923 2926 2974 2992", "structure_Å": "C1 0.00 0.00 1.77; H2 -0.03 1.08 2.01; H3 0.60 -0.49 2.55; C4 -1.43 -0.57 1.70; H5 -1.40 -1.65 1.94; C6 -2.42 0.10 2.68; H7 -2.51 -0.44 3.63; H8 -2.09 1.14 2.91; Si9 -4.10 0.32 1.81; I10 -5.88 -0.75 3.19; I11 -4.93 3.27 2.54; Si(s) 0.89 -0.08 0.06; Si(s) -2.16 -0.62 -0.16; Si(s) -6.09 0.26 -0.28; Ni(s) -3.90 0.89 -0.28; Si(s) -4.37 3.13 0.00"}}, "doubts": ["Some of these results are doubtful; see the notes after them."], "notes_on_the_results": {"doubts": ["SiICH2CHCH2* moves an atom of the slab by 1.12 Å, so it doesn't simply lie on the face as that was cut."]}, "run_times": ["a search for a fragment's poses with the learned potential PET-MAD (101 atoms): 809 s on 16 vCPUs (Intel Xeon).", "a search for a step's saddles with the learned potential PET-MAD (101 atoms): 762 s on 16 vCPUs (Intel Xeon).", "rev-vdW-DF2 search for a saddle and its ends in our DFT code, with the learned potential PET-MAD choosing the steps (101 atoms): 752 s on 16 vCPUs (Intel Xeon).", "rev-vdW-DF2 relaxation of a slab in our DFT code (90 atoms): 40 s on 16 vCPUs (AMD EPYC).", "rev-vdW-DF2 single point on a slab in our DFT code, with a search for lower electronic states, 3 runs (90 to 101 atoms): 27 to 266 s each on 16 vCPUs (AMD EPYC).", "r²SCAN+rVV10 single point on a slab in our DFT code, with a search for lower electronic states, 2 runs (90 to 101 atoms): 126 to 714 s each on 16 vCPUs (AMD EPYC, Intel Xeon).", "optB88-vdW single point on a slab in our DFT code, with a search for lower electronic states, 2 runs (90 to 101 atoms): 44 to 51 s each on 16 vCPUs (AMD EPYC).", "RPBE single point on a slab in our DFT code, with a search for lower electronic states, 2 runs (90 to 101 atoms): 29 to 43 s each on 16 vCPUs (AMD EPYC).", "searches for saddles and their ends with a learned potential, and not DFT (101 atoms): 19 s on one shared H100.", "rev-vdW-DF2 force constants of an adsorbate by finite differences in our DFT code, 2 runs (101 atoms): 625 to 1,468 s each on 16 vCPUs (AMD EPYC, Intel Xeon)."]}